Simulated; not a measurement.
{"formula": "MnPd", "space_group": "P4/mmm", "property": "lattice thermal conductivity", "of": {"temperature_K": 600}, "method": {"name": "the phonons' Boltzmann equation with three-phonon, four-phonon and isotope scattering but none by electrons or spins, and wave-like tunnelling between branches, on forces from r²SCAN", "program": "The DFT code, phono3py 4.13 and FourPhonon 1.3, with our own scripts for the force constants", "known_error": "In our test on six metals, against the lattice's part in published calculations that have the electrons' scattering, three came within 15% and three were about 2 to 4 times too high, and four carbides and nitrides that we checked for their high values were 4 to 9 times too high."}, "notes": ["The conductivity is a mean over directions, for the perfect lattice as it is at 0 K, whether or not that survives to this temperature.", "The force constants were fitted to the forces in 78 randomly displaced supercells, without the long-range forces of Born charges, which need a gap.", "The forces are those of the antiferromagnetic state that was calculated, at 0 K. Heat that the spins carry is left out, and so is their scattering of phonons. That scattering would lower the lattice's part, above all where the spins are disordered.", "In r²SCAN the crystal has no gap, or one of under 0.1 eV. Heat that electrons carry, which is most of a good metal's, is left out, and so is their scattering of phonons. In our test, InAs, InSb and black phosphorus, whose calculated gaps are under 0.1 eV, came within 13% of their measured conductivities. Cu, TiC and θ-TaN came within 15% of the lattice's part in published calculations that have that scattering, but W was 4 times as high. Al was about 2 to 3.5 times as high as published even without it. TiN, HfN, TaC and NbC, which were checked for their high values, were 4 to 9 times as high as published lattice parts.", "The strongest bonds set the cubic forces' share, which says little of a loosely held atom.", "The carriers' medians are weighted by the heat that each mode carries, and that of the free path needn't be the product of the other two. These medians follow whichever modes still carry the heat, so more scattering can raise them.", "Branches are counted from the lowest at each wavevector.", "The phonons' mesh has 10,051 wavevectors, and a listed mode's share of the heat is that of all its equivalent wavevectors together. The modes nearest Γ also stand for the longer waves that the mesh misses, so their shares, and those of the lowest frequencies, depend on the mesh. The four-phonon rates are sampled at random, so the lifetime and share of a mode that is scattered mostly that way can be far off.", "Tunnelling between branches is in the conductivity, and is left out of the shares of the heat and of the medians.", "The grains' walls are taken to scatter every phonon. The values by axis within one grain have the bulk crystal's tunnelling.", "The heat capacity and the diffusivity too are the vibrations' alone.", "The supercells' electrons are smeared by 0.2 eV, which weakens any anomaly that comes from the Fermi surface.", "Wavevectors q are in the reciprocal axes of the conventional cell.", "The remaining notes are on the crystal's structure and ground state.", "r²SCAN can give a metal moments that are too large, or that the real one lacks, and can choose the wrong order.", "r²SCAN's large moments on Mn made several metals' volumes over 5% too large in our tests."], "values": {"conductivity_W_per_m_K": 5.8, "conductivity_by_axis_W_per_m_K": {"a": 6.1, "b": 6.1, "c": 5.3}, "isotopically_pure_conductivity_W_per_m_K": 5.9, "conductivity_in_100_nm_grains_W_per_m_K": 5.0, "conductivity_by_axis_within_one_100_nm_grain_W_per_m_K": {"a": 5.3, "b": 5.3, "c": 4.2}, "frequency_below_which_heat_is_carried_in_100_nm_grains_cm-1": {"50%": 112, "90%": 181}, "percent_of_heat_by_the_lowest_three_branches_in_100_nm_grains": 82, "lattice_thermal_diffusivity_mm2_per_s": 2.1, "isochoric_heat_capacity_MJ_per_m3_K": 2.78, "heat_carriers": {"median_free_path_nm": 6.5, "median_speed_km_per_s": 2.3, "median_lifetime_ps": 3.0, "percent_of_heat_capacity_that_carries_half_the_heat": 7.0}, "frequency_below_which_heat_is_carried_cm-1": {"50%": 104, "90%": 177}, "percent_of_heat_by_frequency_cm-1": {"0 to 20": 3, "20 to 40": 13, "40 to 60": 9, "60 to 80": 10, "80 to 100": 13, "100 to 120": 14, "120 to 140": 15, "140 to 160": 8, "160 to 180": 7, "180 to 200": 6, "over 200": 3}, "percent_of_heat_by_branch": {"1": 27, "2": 24, "3": 34, "4": 10, "5": 4, "6": 1}, "modes_that_carry_the_most_heat": [{"branch": 3, "at": "q = (0, 0, 1/19)", "equivalent_wavevectors": 2, "frequency_cm-1": 24, "speed_km_per_s": 4.8, "lifetime_ps": 150, "percent_of_heat": 3.1}, {"branch": 3, "at": "q = (1/23, 0, 0)", "equivalent_wavevectors": 4, "frequency_cm-1": 26, "speed_km_per_s": 5.0, "lifetime_ps": 46, "percent_of_heat": 2.2}, {"branch": 3, "at": "q = (1/23, 0, 1/19)", "equivalent_wavevectors": 8, "frequency_cm-1": 38, "speed_km_per_s": 5.3, "lifetime_ps": 12, "percent_of_heat": 1.1}, {"branch": 3, "at": "q = (1/23, 1/23, 0)", "equivalent_wavevectors": 4, "frequency_cm-1": 33, "speed_km_per_s": 4.6, "lifetime_ps": 29, "percent_of_heat": 1.0}, {"branch": 1, "at": "q = (1/23, 0, 1/19)", "equivalent_wavevectors": 8, "frequency_cm-1": 17, "speed_km_per_s": 2.3, "lifetime_ps": 47, "percent_of_heat": 0.8}, {"branch": 1, "at": "q = (1/23, 0, 0)", "equivalent_wavevectors": 4, "frequency_cm-1": 12, "speed_km_per_s": 2.4, "lifetime_ps": 64, "percent_of_heat": 0.7}, {"branch": 1, "at": "q = (1/23, 1/23, 1/19)", "equivalent_wavevectors": 8, "frequency_cm-1": 20, "speed_km_per_s": 2.7, "lifetime_ps": 29, "percent_of_heat": 0.6}, {"branch": 3, "at": "q = (1/23, 1/23, 1/19)", "equivalent_wavevectors": 8, "frequency_cm-1": 46, "speed_km_per_s": 5.1, "lifetime_ps": 8.0, "percent_of_heat": 0.6}], "heat_capacity_weighted_anharmonic_linewidth_percent_of_frequency": 1.9, "cubic_forces_at_classical_thermal_displacements_percent_of_harmonic": 22, "four_phonon_percent_of_heat_carrying_phonons_scattering": 20, "tunnelling_percent_of_conductivity": 1}, "structure": {"cell": {"a": 2.847, "c": 3.626}, "sites": [["Mn", "1a", 0, 0, 0], ["Pd", "1d", 0.5, 0.5, 0.5]], "relaxed_in": "r²SCAN", "starting_structure": "a measured one from the Crystallography Open Database"}, "ground_state": {"method": "r²SCAN", "program": "dft", "energy_above_hull_meV_per_atom": 0, "magnetic_order": "antiferromagnetic"}, "notes_on_the_results": {"notes": ["The conductivity would be 40% higher without four-phonon scattering, and 4% lower in the relaxation-time approximation.", "Our own correction for the longest sound waves, which phono3py's mesh samples poorly, gives 5% of the conductivity.", "By the fitted force constants, the lowest optical mode at Γ is 179 cm⁻¹, moving the atoms mostly perpendicular to c, with 66% of its kinetic energy on Mn and 34% on Pd; and the lowest mode of the waves that double the cell, at R, is 87 cm⁻¹, with 76% of its kinetic energy on Pd and 24% on Mn.", "A separate calculation of its harmonic spectrum, by frozen waves, found no imaginary mode at its own wavevectors."]}, "run_times": {"this_property": ["Drawing of randomly displaced supercells: 1 s on 4 vCPUs (AMD EPYC).", "r²SCAN single point, 82 runs (spin-polarised): from 19 s (16 atoms, 4×4×4 k-mesh) to 2.2 min (32 atoms, 100 k-points) on 16 vCPUs (AMD EPYC), summing to 63 min.", "phono3py and FourPhonon, phonon Boltzmann transport with three-phonon scattering and randomly sampled four-phonon processes, after a fit of force constants to given forces (2 atoms, 10,051 three-phonon q-points): 4.5 min on 16 vCPUs (AMD EPYC).", "Together these used 18 vCPU-hours."]}}